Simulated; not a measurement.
{"formula": "CuAgSn", "space_group": "Immm", "property": "plasma frequency and Fermi velocity", "method": {"name": "r²SCAN", "program": "The DFT code and BoltzTraP2 26.3.1", "known_error": "In our tests on 28 metals, its plasma frequencies missed the measured ones by 13% in the median and were mostly too high, most of all in the magnets Fe and FeSn, at 1.7 and 2.6 times the measured."}, "notes": ["BoltzTraP2 interpolated the bands from 4278 irreducible k-points. The sums over the Fermi surface are at 300 K, without spin–orbit coupling. The plasma frequency is Drude's, unscreened. All electrons are taken to have one mean free path λ, which isn't calculated. Correlations that make electrons heavier are left out.", "The remaining notes are on the crystal's structure and ground state.", "r²SCAN puts grey tin, the reference for Sn, about 0.1 eV per atom too far below white tin, the metal (against the real difference in Mehl et al., arXiv:2010.07168). So a metal's formation energy can be about 0.1 eV too high for each Sn atom, as our fit to measured intermetallics also finds, with a wide scatter. That changes its energy above the hull only where elemental Sn is a competing phase."], "values": {"plasma_frequency_eV": 6.95, "rms_fermi_velocity_1e5_m_per_s": 9.6, "resistivity_times_mean_free_path_1e-16_ohm_m2": 10.5, "lowest_plasma_frequency_eV": 6.67, "highest_plasma_frequency_eV": 7.46, "resistivity_times_mean_free_path_along_best_axis_1e-16_ohm_m2": 8.98, "resistivity_times_mean_free_path_along_worst_axis_1e-16_ohm_m2": 12.0}, "structure": {"cell": {"a": 3.081, "b": 6.013, "c": 11.769}, "sites": [["Cu", "4g", 0, 0.2206, 0], ["Ag", "4i", 0, 0, 0.3759], ["Sn", "4j", 0.5, 0, 0.159]], "relaxed_in": "r²SCAN", "starting_structure": "a calculated one from the Alexandria database"}, "ground_state": {"method": "r²SCAN", "program": "dft", "energy_above_hull_meV_per_atom": 120, "magnetic_order": "none"}, "notes_on_the_results": {"notes": ["The plasma frequency is 7.46 eV along a, 6.68 along c and 6.67 along b, with a root mean square of 6.95. On their own k-mesh, these sums have 0.36 states per eV and atom at the Fermi level.", "The resistivity times λ is 8.98 × 10⁻¹⁶ Ω m² along a, 10.9 along c and 12.0 along b, with a harmonic mean of 10.5.", "The remaining notes are on the crystal's structure and ground state.", "The crystal's relaxation began in space group C2/m with 6 atoms in the primitive cell, and ended within 0.03 Å of the higher symmetry of space group Immm."]}, "run_times": {"this_property": ["r²SCAN single point with band energies (6 atoms, 400 k-points, bands at 186 k-points): 32 s on 4 vCPUs (Intel Xeon).", "r²SCAN single point with band energies, 8 runs (6 atoms, 400 k-points): from 5 s (bands at 320 k-points) to 30 s (bands at 1,426 k-points) on 16 vCPUs, summing to 2.3 min.", "BoltzTraP2, band interpolation and Boltzmann transport, 3 runs (6 atoms, 5 bands): from 14 s (186 irreducible k-points) to 18 s (1,370 irreducible k-points) on 4 vCPUs (AMD EPYC), summing to 50 s.", "BoltzTraP2, band interpolation and Boltzmann transport (6 atoms, 5 bands, 4,278 irreducible k-points): 71 s on 32 vCPUs (AMD EPYC).", "Together these used 81 vCPU-minutes."]}}